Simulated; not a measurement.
{"formula": "Zr3Te", "space_group": "P2_1/m", "property": "plasma frequency and Fermi velocity", "method": {"name": "r²SCAN", "program": "Our DFT code and BoltzTraP2 26.3.1", "known_error": "In our tests on 28 metals, its plasma frequencies missed the measured ones by 13% in the median and were mostly too high, most of all in the magnets Fe and FeSn, at 1.7 and 2.6 times the measured."}, "notes": ["BoltzTraP2 interpolated the bands from 800 irreducible k-points. The sums over the Fermi surface are at 300 K, without spin–orbit coupling. The plasma frequency is Drude's, unscreened. All electrons are taken to have one mean free path λ, which isn't calculated. Correlations that make electrons heavier are left out."], "caution": "The crystal's structure or ground state is in some doubt; see the notes after the results.", "structure": {"cell": {"a": 6.648, "b": 3.872, "c": 7.696, "beta": 108.59}, "sites": [["Zr", "2e", 0.0643, 0.25, 0.3732], ["Zr", "2e", 0.2986, 0.25, 0.8932], ["Zr", "2e", 0.5982, 0.25, 0.3825], ["Te", "2e", 0.7391, 0.25, 0.8227]], "relaxed_in": "r²SCAN", "starting_structure": "a calculated one from the Alexandria database"}, "values": {"plasma_frequency_eV": 2.49, "rms_fermi_velocity_1e5_m_per_s": 2.74, "resistivity_times_mean_free_path_1e-16_ohm_m2": 23.6, "lowest_plasma_frequency_eV": 1.76, "highest_plasma_frequency_eV": 2.87, "resistivity_times_mean_free_path_along_best_axis_1e-16_ohm_m2": 18.0, "resistivity_times_mean_free_path_along_worst_axis_1e-16_ohm_m2": 44.0}, "ground_state": {"method": "r²SCAN", "program": "our DFT code", "energy_above_hull_meV_per_atom": 100, "magnetic_order": "none"}, "repeats": [{"of": "a sum over the Fermi surface", "report": ["Fermi surface at 300 K, on the structure that our DFT code relaxed, by BoltzTraP2 on VASP's bands in r²SCAN without spin–orbit coupling.", "The plasma frequency is 2.87 eV along b, 2.69 at 9° from a and 1.77 at 9° from the normal to the ab plane, with a root mean square of 2.49. The root-mean-square velocity is 2.74 × 10⁵ m/s. On its own k-mesh and at 300 K, this sum has 0.74 states per eV and atom at the Fermi level.", "With one mean free path for all electrons, the resistivity times that path is 18.0 × 10⁻¹⁶ Ω m² along b, 20.3 at 7° from a and 43.8 at 7° from the normal to the ab plane, with a harmonic mean of 23.5.", "Each run chooses its own uniform k-mesh, which here has 2,970 points, so part of any difference from another run may be the mesh's."], "run_times": {"this_calculation": ["BoltzTraP2, band interpolation and Boltzmann transport, 3 runs (8 atoms, 7 bands): from 3 s (118 irreducible k-points) to 5 s (800 irreducible k-points) on 4 vCPUs (AMD EPYC), summing to 11 s."]}}], "notes_on_the_results": {"notes": ["The plasma frequency is 2.87 eV along b, 2.68 at 9° from a and 1.76 at 9° from the normal to the ab plane, with a root mean square of 2.49. On their own k-mesh, these sums have 0.74 states per eV and atom at the Fermi level.", "The resistivity times λ is 18.0 × 10⁻¹⁶ Ω m² along b, 20.4 at 7° from a and 44.0 at 7° from the normal to the ab plane, with a harmonic mean of 23.6.", "The remaining notes are on the crystal's structure and ground state.", "The crystal lies 100 meV per atom above another structure of this formula, one from the Materials Project in space group I-4."]}, "run_times": {"this_property": ["Our DFT code, r²SCAN single point with band energies, 5 runs (8 atoms, 240 k-points): from 5 s (bands at 118 k-points) to 21 s (bands at 800 k-points) on 16 vCPUs, summing to 64 s.", "BoltzTraP2, band interpolation and Boltzmann transport, 3 runs (8 atoms, 7 bands): from 3 s (118 irreducible k-points) to 5 s (800 irreducible k-points) on 4 vCPUs (AMD EPYC), summing to 11 s.", "Together these used 18 vCPU-minutes."]}}